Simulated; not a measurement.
{"formula": "MnB2", "space_group": "Immm", "property": "relaxed structure and formation energy", "method": {"name": "r²SCAN", "program": "dft", "known_error": "On magnetic metals in our tests, it missed measured formation enthalpies by 0.08 eV per atom and volumes by 2% on average. Its competing phases and elements may have used any of our builds. Put on one zero, their energies agreed within 0.13 meV per atom in nine of ten, but about one magnetic run in fifty ended in another state."}, "notes": ["A learned potential took the relaxation's first steps, and DFT finished it. No distortion of lower symmetry was looked for, except any that an order of spins or orbitals brings, so the crystal may be unstable against one.", "The hull is built from a list of measured and predicted phases of these elements, in the same method. Most of those were relaxed by a learned potential and then loosely by DFT, which in a few left the potential's cell as it was.", "In our tests the cohesive energies of 22 transition metals missed by 0.4 eV per atom on average, and a compound carries its elements' errors in proportion.", "The states at the Fermi level are averaged over about 0.1 eV.", "A label such as Mn1 counts that element's sites, in the structure's order.", "The formation energy is relative to antiferromagnetic δ-Mn (lower in r²SCAN than its usual form) and α-rhombohedral B.", "r²SCAN can give a metal moments that are too large, or that the real one lacks, and can choose the wrong order."], "structure": {"cell": {"a": 2.779, "b": 4.913, "c": 9.673}, "sites": [["Mn", "2a", 0, 0, 0], ["Mn", "4j", 0.5, 0, 0.3689], ["B", "4h", 0, 0.1812, 0.5], ["B", "8l", 0, 0.3186, 0.3212]], "relaxed_in": "r²SCAN", "before_relaxation": {"source": "a calculated one from the Open Quantum Materials Database", "space_group": "Immm", "cell": {"a": 2.769, "b": 4.936, "c": 9.713}, "sites": [["Mn", "2a", 0, 0, 0], ["Mn", "4j", 0.5, 0, 0.3684], ["B", "4h", 0, 0.1801, 0.5], ["B", "8l", 0, 0.3205, 0.3222]]}}, "values": {"formation_energy_eV_per_atom": -0.191, "energy_above_hull_meV_per_atom": 148, "cohesive_energy_eV_per_atom": 5.39, "band_gap_eV": 0.0, "states_at_fermi_level_per_eV_per_atom": 0.17, "unenhanced_sommerfeld_coefficient_mJ_per_K2_per_mol_of_atoms": 0.41, "density_g_per_cm3": 5.77, "volume_Å3_per_atom": 7.34, "magnetic_order": "ferromagnetic", "kind_of_order_is_decided_in_this_method": true, "net_moment_μB_per_formula_unit": 0.35, "dimensions_of_bonding": 3, "is_polar": false, "nearest_neighbours_Å": {"B–B": 1.78, "Mn–B": 2.04}, "neighbours": {"Mn1": "12 B (4 at 2.09 and 8 at 2.39 Å) and 6 Mn (4 at 2.76 and 2 at 2.78 Å)", "Mn2": "10 B (2 at 2.04, 4 at 2.08 and 4 at 2.14 Å) and 5 Mn (1 at 2.54, 2 at 2.76 and 2 at 2.78 Å)", "B1": "3 B (1 at 1.78 and 2 at 1.86 Å) and 6 Mn (4 at 2.08 and 2 at 2.09 Å)", "B2": "4 B (1 at 1.78, 1 at 1.86 and 2 at 2.07 Å) and 5 Mn (1 at 2.04, 2 at 2.14 and 2 at 2.39 Å)"}, "lowest_mixture_of_other_formulas": [{"formula": "MnB4", "space_group": "Pnnm", "share_of_atoms": 0.556, "formation_energy_eV_per_atom": -0.236, "structure_is_from": "the Materials Project"}, {"formula": "MnB", "space_group": "Pnma", "share_of_atoms": 0.444, "formation_energy_eV_per_atom": -0.468, "structure_is_from": "the Materials Project"}], "energy_above_that_mixture_meV_per_atom": 148}, "measured": ["Measured on MnB2 (P6/mmm): Sommerfeld coefficient 0.933 mJ/(K²·mol of atoms).", "Measured on MnB2 (P6/mmm): Sommerfeld coefficient 1.48 mJ/(K²·mol of atoms).", "Measured on MnB2 (P6/mmm): band gap 0 eV (a metal, no gap).", "Measured on MnB2 (P6/mmm): density 5.3 g/cm³.", "Measured on MnB2 (hexagonal, P6/mmm): density 5.3 g/cm³ (298 K).", "Measured on MnB2 (P6/mmm): formation enthalpy -94.2 kJ/mol (298 K).", "Measured on MnB2 (P6/mmm): formation enthalpy -0.325 eV/atom (298 K).", "Measured on MnB2 (P6/mmm): formation enthalpy -63.4 kJ/mol (at 298 K, by high-temperature solution calorimetry).", "Measured on MnB2 (P6/mmm): saturation moment per atom 0.19 μB (per Mn atom, corrected for Mn3B4 impurity).", "Measured on MnB2 (AlB2 type, P6/mmm): saturation moment per atom 0.0833 μB (bulk magnetic measurements).", "Measured on MnB2 (P6/mmm): volume 7.93 Å³/atom (diffraction)."], "notes_on_the_results": {"notes": ["Another structure of this formula, a measured one (COD 9015638) in space group P6/mmm, lies 144 meV per atom below the crystal. That structure has a formation energy of −0.336 eV per atom and 7.9 Å³ per atom, and is listed with 3 atoms in its primitive cell. On its own mesh of k-points, that structure's gap is zero in r²SCAN.", "Its electrons could fill whole bands, but these overlap the next by at least 0.83 eV."]}, "run_times": {"relaxation_and_ground_state": ["The learned potential PET-OMat, first guess at the structure, which DFT may not use (9 atoms): 10 s on 4 vCPUs (AMD EPYC).", "r²SCAN single point, 10 runs (9 atoms): from 7 s (648 k-points, light settings) to 22 s (648 k-points, spin-polarised, light settings) on 4 vCPUs (AMD EPYC), summing to 2.1 min.", "r²SCAN single point, 17 runs (spin-polarised): from 8 s (18 atoms, 324 k-points, light settings) to 24 s (36 atoms, 192 k-points, light settings) on 16 vCPUs (AMD EPYC), summing to 3.3 min.", "r²SCAN relaxation, 5 runs (spin-polarised): from 11 s (9 atoms, 648 k-points, 6 steps) to 27 s (18 atoms, 392 k-points, 7 steps) on 16 vCPUs (AMD EPYC), summing to 89 s.", "r²SCAN single point (9 atoms, 768 k-points, spin-polarised, light settings): 2.6 min on 4 vCPUs (AMD EPYC).", "r²SCAN single point with band energies (9 atoms, 1,800 k-points, bands at 485 k-points, spin-polarised): 16 s on 16 vCPUs (AMD EPYC).", "Together these used 1.7 vCPU-hours."]}}